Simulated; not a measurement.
{"formula": "Tl2Cu(CO3)2", "space_group": "P2_1/c", "property": "magnetic ground state among collinear orders", "method": {"name": "r²SCAN", "program": "dft", "known_error": "On insulators without a U in our tests, it told rightly whether a magnet has a net moment or is an antiferromagnet in 124 of 135, missed measured ordered moments by 0.4 μB on average, and gave an order to 9 of 22 that really have none. Its competing phases and elements may have used any of our builds. Put on one zero, their energies agreed within 0.13 meV per atom in nine of ten, but about one magnetic run in fifty ended in another state."}, "notes": ["The moments are spins alone, and a site's is that within a sphere whose radius is about 0.4 of its atom's shortest bond.", "A label such as O2 counts that element's sites, in the structure's order.", "The values with spin–orbit coupling rest on a further run, with no atom moved and the spins started along c. All the others leave it out."], "caution": "Some of these results are doubtful; see the notes after them.", "structure": {"cell": {"a": 7.56, "b": 9.843, "c": 9.135, "beta": 111.18}, "sites": [["Tl", "4e", 0.119, 0.2048, 0.0161], ["Tl", "4e", 0.2649, 0.6094, 0.3528], ["Cu", "4e", 0.4614, 0.1073, 0.4223], ["C", "4e", 0.1394, 0.5492, 0.908], ["C", "4e", 0.4784, 0.1177, 0.7492], ["O", "4e", 0.0323, 0.0865, 0.6499], ["O", "4e", 0.1902, 0.0659, 0.3644], ["O", "4e", 0.2625, 0.6269, 0.0091], ["O", "4e", 0.438, 0.1723, 0.8587], ["O", "4e", 0.4599, 0.1863, 0.6234], ["O", "4e", 0.4631, 0.0072, 0.2359]], "relaxed_in": "r²SCAN", "starting_structure": "a measured one from the Crystallography Open Database"}, "values": {"magnetic_order": "antiferromagnetic", "kind_of_order_is_decided_in_this_method": true, "net_moment_μB_per_formula_unit": 0.0, "site_moments_μB": {"Cu": [0.66, -0.66], "O2": [0.06, -0.06], "O3": [0.06, -0.06], "O5": [0.05, -0.05], "O6": [0.06, -0.06]}, "with_spin_orbit": {"sizes_of_spin_moments_μB": {"Cu": 0.66}}, "without_it_on_the_same_k_points": {"sizes_of_spin_moments_μB": {"Cu": 0.66}}, "list_of_orders": [{"order": "the ground state's order (spins opposed in all of the Cu–Cu pairs at 2.50 Å, all at 5.36 Å and none at 7.55 Å)", "energy_meV_per_magnetic_atom": -5.8}, {"order": "spins opposed in all of the Cu–Cu pairs at 2.50 Å, all at 5.36 Å and all at 7.55 Å", "energy_meV_per_magnetic_atom": -5.7}, {"order": "spins opposed in all of the Cu–Cu pairs at 2.50 Å, half at 5.36 Å and all at 7.55 Å", "energy_meV_per_magnetic_atom": -5.2}, {"order": "spins opposed in all of the Cu–Cu pairs at 2.50 Å, half at 5.36 Å and none at 7.55 Å", "energy_meV_per_magnetic_atom": -5.2}, {"order": "parallel spins", "energy_meV_per_magnetic_atom": 0}]}, "ground_state": {"method": "r²SCAN", "program": "dft", "energy_above_hull_meV_per_atom": 0}, "notes_on_the_results": {"notes": ["By their coarse meshes of k-points, the list's energies can be several meV off.", "Spins are opposed in all of the Cu–Cu pairs at 2.49 Å. The spins form alternating (010) layers, 2.1 to 2.8 Å apart.", "This is the lowest state found from 14 collinear starts. The list's distances and energies, per Cu, are from rougher runs with fewer k-points, on the structure relaxed from parallel spins. With the two compared states relaxed and with the full k-points, this state lies 5.9 meV per Cu below parallel spins. The list leaves out further states, from −4.7 up.", "Without a U, the gap in r²SCAN of a compound with moments on an open d shell can be several times too narrow."]}}